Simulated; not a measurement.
{"formula": "Mg3ZnO4", "space_group": "Pm-3m", "property": "point defect", "of": {"defect": "Li on Zn's site"}, "method": {"name": "HSE06 supercell at one k-point, with the atoms held where r²SCAN left them after a search in PBEsol, and corrected for its size", "program": "VASP 6.6.1, with our DFT code for the band gap and the permittivities, and pydefect 0.10.1 for the correction", "known_error": "Only two deep acceptors' levels were checked, which were 0.06 and 0.13 eV deeper than measured."}, "notes": ["Charges from +1 to −1 were calculated, in a supercell of 96 atoms whose images lie 10.3 Å apart. There, at one mean-value k-point, away from Γ, VASP relaxed nine defect structures with PBEsol, and then, with r²SCAN, the best at each charge that the defect held. A relaxation stops, often at its first step in the second functional, once it is predicted to gain under 4 meV more in the first or 8 meV in the second, and that gain is counted. One that runs out of steps may have up to 50 meV left. The size correction (after Kumagai and Oba) uses a static permittivity of 12.3.", "Only the nearest neighbours are listed, so longer bonds may be left out.", "The remaining notes are on the crystal's structure and ground state.", "The gap in r²SCAN is typically 20 to 30% too narrow, by our tests."], "caution": "Some of these results are doubtful; see the notes after them.", "values": {"host_band_gap_eV": 4.2, "stable_charges": [0, -1], "further_charges_may_be_stable": true, "transition_levels": [{"charges": "0/-1", "above_valence_band_eV": null, "below_conduction_band_eV": null}]}, "structure": {"cell": {"a": 4.223}, "sites": [["Mg", "3c", 0, 0.5, 0.5], ["Zn", "1a", 0, 0, 0], ["O", "1b", 0.5, 0.5, 0.5], ["O", "3d", 0.5, 0, 0]], "relaxed_in": "r²SCAN", "starting_structure": "a calculated one from the Materials Project"}, "ground_state": {"method": "r²SCAN", "program": "our DFT code", "energy_above_hull_meV_per_atom": 22, "magnetic_order": "none"}, "notes_on_the_results": {"notes": ["VASP then ran HSE06 on two of the defect's structures and on the perfect cell, with the atoms held. Those are the states that were stable in r²SCAN or might become so, and the hybrid hasn't tested any other charge. The valence-band top is the perfect cell's highest level, moved by r²SCAN's step from its k-point to the true top, and the gap of 4.2 eV is HSE06's by our DFT code.", "As the Fermi level rises through the gap, the defect's charge goes from 0 to −1. (0/−1) isn't settled: at a charge of 0, the search for a trapped hole found only one that has at most a quarter of its orbital on any one atom, and whose depth this method can't give. Such a carrier can still be a small polaron that one atom shares with its neighbours. By r²SCAN or r²SCAN+rVV10, with the self-interaction taken out, most that we examined had over two thirds of their orbital on seven atoms. It isn't known whether the defect can turn positive.", "Counting from the valence-band top, the study from r²SCAN's energies, in the same gap, has (0/−1) not settled.", "At a charge of −1, it has 6 O at 2.12 to 2.15 Å, where Zn had 6 O at 2.11 Å.", "In HSE06 some of the charge is in a band at a charge of 0, so that state is left out.", "These further numbers aren't settled. A state at a charge of 0 isn't counted, since some of the charge is in a band. If it is counted, then by HSE06's own states, at 0 and −1, (0/−1) lies 0.07 eV above the valence-band top. The energy of a hole in a wide orbital depends on the cell. At its one k-point, the perfect crystal's highest filled level lies 0.23 eV below the valence-band top, and the hole gains up to 0.14 eV by exchange with itself.", "HSE06 often makes so wide a gap too narrow, by a few tenths of an eV or, in the widest, by over 2 eV, so levels may lie further from one edge or both than is given, and one just inside the true gap may be missed."]}, "run_times": {"this_property": ["Our DFT code, r²SCAN single point (8 atoms, 128 k-points): 4 s on 4 vCPUs (AMD EPYC).", "Our DFT code, HSE06 single point with band energies (8 atoms, 5×5×5 k-mesh, bands at 1 k-point): 11 s on 16 vCPUs (AMD EPYC).", "Our DFT code, r²SCAN single point with band energies (8 atoms, 256 k-points, bands at 4 k-points): 3 s on 4 vCPUs (Intel Xeon 6975P-C).", "Our DFT code, r²SCAN DFPT Γ-point phonons, permittivity and Born charges with their ground state (8 atoms, 128 k-points, further k-points of its own for the field's response): 25 s on 4 vCPUs (Intel Xeon 6975P-C).", "pydefect, finite-size charge corrections, 13 runs: 1 to 3 s each on 4 vCPUs, summing to 34 s.", "Its runs, timed or not, include those on the perfect crystal, and the semilocal search for the defect's structures."]}}